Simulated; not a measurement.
{"material": "amorphous Sn₆₈Al₁₈In₁₄ oxide", "family": "amorphous oxide semiconductors", "design": {"base": "Sn", "second": "Al", "second_percent": 18, "third": "In", "third_percent": 14, "fourth": null, "fourth_percent": 0}, "nominal_atomic_percent": {"Al": 6.34, "In": 4.93, "O": 64.79, "Sn": 23.94}, "method": "The learned potential PET-MAD-S 1.6 cooled 6 melts of about 100 atoms (starting temperature 3600 to 3900 K) at 78 to 85 K/ps, with its pressure corrected to DFT's, to 45% of their starting temperature, and then to 300 K in a few ps. r²SCAN+rVV10 then relaxed each glass's atoms and volume at 0 K. Springs kept the hot anions from pairing. So fast a quench leaves more disorder than a real glass has, and the composition may really crystallise or unmix. VASP then calculated the cells in r²SCAN+rVV10 at one k-point, without spin. A cell counts as relaxed if no force is over 0.15 eV/Å. A learned potential proposes how the ions follow a strain or a field, and directions in which it slides are pinned. That can leave one cell's modulus a fifth too high. The moduli are Voigt's averages, an upper bound. Neighbours are counted within 1.32 times the cation's usual distance to its three nearest anions, and their means are over the cations. The mean bond length averages each kind of bond's median. The formation energy is from the elements' crystals and molecules, whose runs had their own cutoff and k-meshes, with no correction. The electrons' responses are plain r²SCAN's. ε∞ is from our DFT code, by perturbation theory on a 3×3×3 mesh, with the cells as VASP had relaxed them. The ions' part of κ is VASP's, with Born charges from a finite field at one k-point. The spectrum is VASP's, of independent electrons on a 3×3×3 mesh, with the empty bands raised by HSE06's shift. Tauc's line is fitted where α is 30,000 to 200,000 per cm, and no gap is given where it ends well below the cells' lowest transitions. The index is at 633 nm, from our DFT code's ε∞, with that spectrum's dispersion.", "check_against_measurements": {"summary": "Against measurements on dense films and bulk glasses of oxides and oxynitrides, this method's mean error, and its root-mean-square error in a change, were: density 1% low and 5% (45 cases); Young's modulus 18% low and 21% (29 cases); index 1% high and 3% (34 cases); dielectric constant κ 3% low and 37% (76 cases); Tauc gap 13% low and 23% (31 cases, and 1 with no value). Over amorphous materials of all sorts, they were 1% high and 2% for 50 bond lengths, and 1% high and 13% for 53 coordination numbers. No formation energy or thermal conductivity was compared. Those cases had ε∞ from VASP's finite field at one k-point, so the index and κ with our DFT code's ε∞ haven't been compared with measurements.", "properties": {"density": {"bar": "met", "least_change_taken_as_resolved": "12%"}, "Young's modulus": {"bar": "missed, with an error in a change of 21% (23% among films), against a bar of 11% and 64% for predicting no change", "least_change_taken_as_resolved": "26%"}, "refractive index": {"bar": "missed, with an error in a change of 4.1% among films, against a bar of 3.5% and 19% for predicting no change", "least_change_taken_as_resolved": "7%"}, "dielectric constant κ": {"bar": "missed, with an error in a change of 37% (45% among films), against a bar of 15% and 90% for predicting no change", "least_change_taken_as_resolved": "57%"}, "mean bond length": {"bar": "missed, with an error in a change of 2.7% among films, against a bar of 2% and 22% for predicting no change", "least_change_taken_as_resolved": "4%"}, "mean coordination number": {"bar": "missed, with an error in a change of 13% (15% among films), against a bar of 10% and 69% for predicting no change", "least_change_taken_as_resolved": "17%"}}}, "density_g_per_cm3": {"mean": 6.194, "standard_error": 0.045, "cells": 6}, "youngs_modulus_gpa": {"mean": 133.427, "standard_error": 4.381, "cells": 6}, "refractive_index": {"mean": 2.073, "standard_error": 0.013, "cells": 4}, "static_dielectric_constant": {"mean": 13.901, "standard_error": 0.272, "cells": 4}, "mean_coordination": {"mean": 5.684, "standard_error": 0.042, "cells": 6}, "mean_bond_length_angstrom": {"mean": 2.047, "standard_error": 0.003, "cells": 6}, "formation_energy_ev_per_atom": {"mean": -1.976, "standard_error": 0.01, "cells": 6}, "reuss_lower_bound_on_youngs_modulus_gpa": 125.758, "neighbours": {"Al": {"O": {"number": 4.895, "median_distance_angstrom": 1.847}}, "In": {"O": {"number": 5.867, "median_distance_angstrom": 2.177}}, "O": {"Al": {"number": 0.477, "median_distance_angstrom": 1.847}, "In": {"number": 0.451, "median_distance_angstrom": 2.177}, "Sn": {"number": 2.162, "median_distance_angstrom": 2.063}}, "Sn": {"O": {"number": 5.854, "median_distance_angstrom": 2.063}}}, "notes_on_the_results": {"remarks": ["HSE06's highest filled and lowest empty levels at Γ, which may be a defect's, lie 2.00, 2.46, 2.79, 2.48 eV apart in the cells. It puts the six levels on each side of the gap 1.13 eV further apart, on average, than r²SCAN does.", "No Tauc gap is given, since the fitted line ends below the cells' lowest transitions.", "The cells' own indices are 2.090, 2.079, 2.034, 2.087, and those cells' mean density is 6.177 g/cm³."]}, "run_times": ["melt and quench on the learned potential PET-MAD-S 1.6, 6 runs (97 to 102 atoms): 4,789 to 7,122 s each on 4 vCPUs (Intel Xeon).", "r²SCAN response to a field in our DFT code, 4 runs (97 to 102 atoms): 25 to 28 s each on one H100."]}